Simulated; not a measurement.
{"formula": "ZrGeMoO6", "space_group": "P4_2nm", "property": "a calculation that gave no result", "of": {"calculation": "magnetocrystalline anisotropy", "settings": {"functional": "r2SCAN", "self-consistent": false}}, "method": {"name": "magnetocrystalline anisotropy, for the crystal as relaxed in r²SCAN+U (U = 2.7 eV on Mo)", "program": "dft"}, "notes": ["The remaining notes are on the crystal's structure and ground state.", "The gap in r²SCAN+U may be too narrow, but a U on Mo or W can also open a gap in a crystal that is really a metal.", "r²SCAN+U can choose the wrong magnetic order, or give one to a crystal that really has none."], "structure": {"cell": {"a": 4.662, "c": 9.286}, "sites": [["Zr", "2a", 0, 0, 0], ["Ge", "2a", 0, 0, 0.3377], ["Mo", "2a", 0, 0, 0.6719], ["O", "4c", 0.1856, 0.1856, 0.4945], ["O", "4c", 0.1943, 0.1943, 0.1827], ["O", "4c", 0.2125, 0.2125, 0.8356]], "relaxed_in": "r²SCAN+U (U = 2.7 eV on Mo)", "starting_structure": "a calculated one from the Alexandria database"}, "ground_state": {"method": "r²SCAN+U", "program": "dft", "energy_above_hull_meV_per_atom": 95, "magnetic_order": "antiferromagnetic"}, "notes_on_the_results": {"notes": ["The anisotropy is not settled, since the spins' response to spin–orbit coupling could not be solved in second variation. Self-consistent runs, which don't need that response, weren't made."]}, "run_times": {"this_calculation": ["r²SCAN single point with force-theorem magnetic anisotropy, stopped by an error (36 atoms, 32 k-points, spin-polarised): 71 s on 16 vCPUs (AMD EPYC).", "r²SCAN single point (36 atoms, 32 k-points, spin-polarised): 66 s on 4 vCPUs (AMD EPYC).", "pymatgen, Ewald sums of magnetic dipoles: 1 s on 4 vCPUs (AMD EPYC).", "Together these used 23 vCPU-minutes."]}}